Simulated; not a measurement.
{"formula": "CdSnP2", "space_group": "I-42d", "property": "an insulator's quasiparticle gap, with spin–orbit coupling", "method": {"name": "G₀W₀ with spin–orbit coupling, starting from the crystal as relaxed in r²SCAN+rVV10", "program": "dft", "run_in": "G₀W₀ with spin–orbit coupling", "as_run": ["G₀W₀ from r²SCAN, by the DFT code, on the structure that r²SCAN+rVV10 relaxed in the DFT code, with the screening's full dependence on frequency and without phonons. Each band edge is then moved as spin–orbit coupling moves it in r²SCAN."], "by_quantity": ["band gap, least direct gap: G₀W₀ from r²SCAN, plus r²SCAN's shift by spin–orbit coupling"], "in_general": "One step of many-body perturbation theory corrects the band edges, usually r²SCAN's. With elements beyond Ni, each then moves as spin–orbit coupling moves it in r²SCAN. Excitons and phonons are left out. On 23 heavy-atom crystals it missed measured gaps by 0.2 eV on average and 0.9 at worst, mostly too wide. Beyond those, CsF's was 0.8 too narrow. Copper's filled d levels make gaps about 1 eV too narrow, probably partly because our basis is incomplete. The DFT code calculates the quasiparticle levels, and r²SCAN's with and without the coupling. Our own scripts extrapolate the first in plane waves and k-points, interpolate them onto the crystal's denser bands, and add the coupling's effect.", "caveats": ["No parameter was fitted to measurement, but r²SCAN is G₀W₀'s usual start here because it came nearest to measured gaps in tests, which may have included this crystal."]}, "notes": ["G₀W₀ from r²SCAN, by the DFT code, on the structure that r²SCAN+rVV10 relaxed in the DFT code, with the screening's full dependence on frequency and without phonons. Each band edge is then moved as spin–orbit coupling moves it in r²SCAN."], "values": {"band_gap_by_G₀W₀_plus_r²SCAN's_shift_by_spin–orbit_coupling_in_eV": 1.16, "least_direct_gap_by_G₀W₀_plus_r²SCAN's_shift_by_spin–orbit_coupling_in_eV": 1.16, "excess_of_the_least_direct_gap_over_the_band_gap_by_G₀W₀_plus_r²SCAN's_shift_by_spin–orbit_coupling_in_eV": 0}, "structure": {"cell": {"a": 5.911, "c": 11.551}, "sites": [["Cd", "4a", 0, 0, 0], ["Sn", "4b", 0, 0, 0.5], ["P", "8d", 0.2571, 0.25, 0.125]], "relaxed_in": "r²SCAN+rVV10", "starting_structure": "a calculated one from the Materials Project"}, "notes_on_the_results": {"notes": ["Band gap in G₀W₀, with spin–orbit coupling: 1.16 eV, direct, at Γ. Without the coupling the band gap is 1.17 eV. The steps and the error that follow are of that gap.", "In r²SCAN without rVV10, G₀W₀'s two edge states lie 0.84 eV apart. With bare exact exchange in place of r²SCAN's exchange and correlation they would lie 5.9 eV apart, so screening takes back 4.7 eV. The quasiparticles' weights Z are 0.75 at the top and 0.77 at the bottom.", "Convergence: 75 k-points, with the screening and the empty bands cut off at 100 eV, give an unconverged 1.16 eV. Extrapolating the mesh, from 32 and 75 points, changes that by +0.04 eV. Extrapolating the basis, by runs with harder PAW files and cutoffs of up to 260 eV on a coarser mesh, and by a remainder that is fitted to higher cutoffs in small cells, changes it by −0.03 eV. The numerical error is about ±0.06 eV, mostly from the basis."], "on_the_method": {"caveats": ["The numerical error is about ±0.06 eV, mostly from the basis."], "uncertainty_of_the_calculation": {"band gap": "0.06 eV"}}}, "run_times": {"this_calculation": ["G₀W₀@r²SCAN quasiparticle energies with their ground state, 5 runs (8 atoms): from 39 s (4 k-points, 502 bands, 100 eV screening cutoff) to 66 min (4 k-points, 1,973 bands, 260 eV screening cutoff) on 4 vCPUs, summing to 77 min.", "G₀W₀@r²SCAN quasiparticle energies with their ground state (8 atoms, 75 k-points, 502 bands, 100 eV screening cutoff): 4.2 min on 16 vCPUs (AMD EPYC).", "r²SCAN+rVV10 single point with band energies (8 atoms, 147 k-points, bands at 11 k-points): 18 s on 4 vCPUs (AMD EPYC).", "r²SCAN single point, 2 runs (8 atoms): 5 s (75 k-points) and 7 s (200 k-points) on 4 vCPUs (AMD EPYC).", "r²SCAN single point with band energies, 2 runs (8 atoms, 147 k-points): 8 s (bands at 3 k-points) and 15 s (bands at 70 k-points) on 4 vCPUs (AMD EPYC).", "r²SCAN+SOC single point with band energies (8 atoms, 75 k-points, with a search for the band edges over many further k-points): 24 s on 16 vCPUs (AMD EPYC).", "Together these used 6.4 vCPU-hours."]}}